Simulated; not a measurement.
{"property": "core-level binding energies and their shifts (XPS)", "surface": "bare Pd(111)", "species": "aniline (aniline), adsorbed whole. 6 of its C are each bonded to 1 Pd of the surface.", "structure_from": "r²SCAN+rVV10 in our DFT code relaxed it, after a search with a learned potential. It's the lowest structure found in which the adsorbate stays whole, and its reactions, which may lead lower, weren't searched for. In that functional it lies at -2.65 eV from the clean slab and the free adsorbate.", "series": ["Core levels after adsorption of aniline on the close-packed faces of bare metals, changing the metal"], "slab": "The slab was cut from the bulk crystal, with 4 atomic layers. The lowest 2 are held at the bulk's places. Here its cell has 64 Pd, N, 6 C and 7 H in all, on 1.05 nm², which makes 0.95 of the added species per nm².", "definition": "A binding energy is the energy that takes one electron out of that atom's core shell, with the other electrons relaxed and the nuclei held, as in the main line of an X-ray photoelectron spectrum (XPS). It counts from the Fermi level. For a shift from a gas, the clean face's work function is added. A shift is this line less the other, so that a positive one is a higher binding energy. Its initial-state part is the change in the depth of the shell's Kohn–Sham level without a hole, and its final-state part is the rest, which is negative where the hole is better screened. Satellites, multiplets and vibrations are left out.", "method": "Plane-wave PAW DFT in VASP 6.6.1, in r²SCAN, RPBE and PBEsol, all on that one structure, with a cutoff of 450 eV, real-space projectors, Gaussian smearing of 0.15 eV, a shifted 3×3 mesh, and the Coulomb kernel cut off across the vacuum. The PAW files are Pd, N_GW, C and H. Each energy is the difference of two self-consistent total energies, with and without the hole (ΔSCF). The hole is spherical and has no spin, and the rest of the core is frozen. The runs have no spin. The electron goes to the Fermi level. Our own classical correction, for a charge and its mirror image with the calculated dipole, takes out the repulsion of the hole's periodic images. Charges are Bader's, from critic2, and count the hole's own. They're only a rough guide to a shift, since a hole makes its atom's basin swell, and the border between two atoms of one element moves easily. So a species' gain of Bader electrons overstates what the hole draws from the slab, most of all where its atom is bonded to the surface. A bond here is a distance within about 0.4 Å of the sum of two covalent radii.", "scale": "The calculation gives only differences, so each functional is made to match one measured line of each element, which no shift depends on: C 1s at 290.84 eV in CH4 gas (as given by Wang and Chong, 2025); N 1s at 405.52 eV in NH3 gas (as given by Jana and Herbert, 2023); Pd 3d5/2 at 335.08 eV from the Fermi level in palladium (as given by NIST Technical Note 1289).", "known_errors": "Our lab check was on faces of metals, clean and with atoms or small molecules. r²SCAN missed 19 measured shifts of the substrate's own top atoms by 0.07 eV on average, or 20% of their mean size (RPBE by 0.06 eV and PBEsol by 0.06 eV), and by 0.1 at most, and had the right sign in 15 of the 15 of 0.2 eV or more. It missed 34 binding energies by 0.20 eV on average, or 0.05% (RPBE by 0.26 eV and PBEsol by 0.27 eV), and by 0.7 at most. In a change of those from one species or surface to another it missed by 0.29 eV, or 23% of the changes' mean size. That met our own marks. It had no case like this one, with such a species on this sort of substrate, so these values' errors may be larger. On the molecules by which we chose the PAW files, r²SCAN's shifts differed on average from those of all-electron PySCF, whose whole core relaxes, by 0.05 eV for C (1%; 10 molecules; 0.03 eV in the final-state part alone), 0.04 eV for N (1%; 8 molecules; 0.02 eV in the final-state part alone) and 0.12 eV for Pd (in a shift of only 0.0; 2 molecules; 0.01 eV in the final-state part alone). In tests on Al, Cu or Ru, a line moved by 0.02 eV on average and 0.07 at most with the holes twice as far apart, at the same coverage (6 holes, in PBEsol); by 0.01 eV on average and 0.02 at most with a finer k-mesh (6 holes, in PBEsol); by 0.04 eV on average and 0.14 at most with a cutoff of 600 eV and exact projectors (6 holes, in r²SCAN). At the top of a tall species the holes' distance moved one by 0.11 eV. No thicker slab of a metal was tested. No shift of a surface species from a free molecule was checked against measurements, and such a one also has the error of the face's vacuum level. The lines are for this coverage, and include the field of the species in the other cells. In three PBEsol tests outside metals, a quarter of the coverage moved a line by 0.14 to 0.37 eV, or 14 to 27% of the species' change to the vacuum level. A line also depends on its structure: bonds 0.02 Å shorter moved one molecule's Hf 4f by 0.22 eV.", "substrate": {"about": "Its own lines are of a hole in a supercell of 64 atoms of the bulk crystal, at the slab's calculated lattice. The scales' crystals have lattices of their own, so even a pure metal's line can differ a little from the one that sets its scale.", "binding_energy_eV": {"Pd 3d5/2": {"r²SCAN": 335.09, "RPBE": 335.09, "PBEsol": 335.09}}, "clean_face's_work_function_eV": {"r²SCAN": 5.28, "RPBE": 5.08, "PBEsol": 5.4}, "work_function_with_the_species_in_r²SCAN_eV": 4.15}, "lines": [{"line": "C 1s", "atom": "C1", "which_is": "C in aniline, bonded to H and 2 C, and to Pd of the surface", "atoms_like_it_with_itself": 5, "bond_lengths_ang": {"H": [1.09], "C": [1.43, 1.45], "surface Pd": [2.18]}, "height_over_the_clean_face's_outermost_heavy_atom_ang": 2.1, "binding_energy_eV": {"r²SCAN": 284.31, "RPBE": 284.31, "PBEsol": 284.37}, "shifts": [{"from": "free aniline's C bonded to H and 2 C (the one at 289.86 eV in r²SCAN, 1.39 and 1.40 Å from its heavy neighbours)", "eV": {"r²SCAN": -0.27, "RPBE": -0.39, "PBEsol": -0.19}, "initial-state_part_in_r²SCAN_eV": 2.5, "final-state_part_in_r²SCAN_eV": -2.77}], "in_r²SCAN": {"bader_charge_without_and_with_the_hole_e": [-0.02, -1.18], "species'_gain_of_bader_electrons_with_the_hole": 0.83, "range_of_the_like_atoms'_initial-state_shifts_from_this_one_eV": [-0.06, 0.04], "correction_for_the_hole's_images_already_included_eV": -0.01}}, {"line": "N 1s", "atom": "N2", "which_is": "N in aniline, bonded to 2 H and C", "atoms_like_it_with_itself": 1, "bond_lengths_ang": {"H": [1.01, 1.02], "C": [1.37]}, "height_over_the_clean_face's_outermost_heavy_atom_ang": 2.7, "binding_energy_eV": {"r²SCAN": 399.12, "RPBE": 399.08, "PBEsol": 399.02}, "shifts": [{"from": "free aniline's N bonded to 2 H and C", "eV": {"r²SCAN": -0.89, "RPBE": -1.05, "PBEsol": -0.89}, "initial-state_part_in_r²SCAN_eV": 1.92, "final-state_part_in_r²SCAN_eV": -2.81}], "in_r²SCAN": {"bader_charge_without_and_with_the_hole_e": [-1.29, -1.31], "species'_gain_of_bader_electrons_with_the_hole": 0.65, "correction_for_the_hole's_images_already_included_eV": -0.02}}, {"line": "C 1s", "atom": "C3", "which_is": "C in aniline, bonded to N and 2 C, and to Pd of the surface", "atoms_like_it_with_itself": 1, "bond_lengths_ang": {"N": [1.37], "C": [1.43, 1.45], "surface Pd": [2.33]}, "height_over_the_clean_face's_outermost_heavy_atom_ang": 2.2, "binding_energy_eV": {"r²SCAN": 285.57, "RPBE": 285.51, "PBEsol": 285.61}, "shifts": [{"from": "free aniline's C bonded to N and 2 C", "eV": {"r²SCAN": -0.49, "RPBE": -0.61, "PBEsol": -0.39}, "initial-state_part_in_r²SCAN_eV": 2.57, "final-state_part_in_r²SCAN_eV": -3.06}], "in_r²SCAN": {"bader_charge_without_and_with_the_hole_e": [0.4, -0.77], "species'_gain_of_bader_electrons_with_the_hole": 0.89, "correction_for_the_hole's_images_already_included_eV": 0.0}}, {"line": "Pd 3d5/2", "atom": "Pd4", "which_is": "surface Pd bonded to 9 Pd, and to 2 C of the species", "atoms_like_it_with_itself": 2, "bond_lengths_ang": {"Pd": "2.71 to 2.92", "species C": [2.18, 2.33]}, "height_over_the_clean_face's_outermost_heavy_atom_ang": 0.1, "binding_energy_eV": {"r²SCAN": 335.72, "RPBE": 335.66, "PBEsol": 335.63}, "shifts": [{"from": "the substrate's own line", "eV": {"r²SCAN": 0.63, "RPBE": 0.57, "PBEsol": 0.55}, "initial-state_part_in_r²SCAN_eV": 0.32, "final-state_part_in_r²SCAN_eV": 0.31}], "in_r²SCAN": {"bader_charge_without_and_with_the_hole_e": [0.07, 0.24], "range_of_the_like_atoms'_initial-state_shifts_from_this_one_eV": [0.0, 0.08], "correction_for_the_hole's_images_already_included_eV": 0.0}}, {"line": "Pd 3d5/2", "atom": "Pd5", "which_is": "surface Pd bonded to 9 Pd, and to C of the species", "atoms_like_it_with_itself": 2, "bond_lengths_ang": {"Pd": "2.75 to 2.85", "species C": [2.17]}, "height_over_the_clean_face's_outermost_heavy_atom_ang": 0.1, "binding_energy_eV": {"r²SCAN": 335.48, "RPBE": 335.43, "PBEsol": 335.4}, "shifts": [{"from": "the substrate's own line", "eV": {"r²SCAN": 0.4, "RPBE": 0.34, "PBEsol": 0.31}, "initial-state_part_in_r²SCAN_eV": -0.02, "final-state_part_in_r²SCAN_eV": 0.42}], "in_r²SCAN": {"bader_charge_without_and_with_the_hole_e": [0.05, 0.23], "correction_for_the_hole's_images_already_included_eV": 0.0}}], "agreement_of_the_functionals": {"shifts_whose_sign_they_agree_on": 5, "shifts_whose_sign_they_disagree_on": 0, "their_mean_span": "0.15 eV, or 28% of the shifts' mean size"}, "clean_face's_top_atoms'_binding_energies_in_r²SCAN_eV": ["Pd bonded to 9 Pd, 0.0 Å deep: 334.83", "Pd bonded to 12 Pd, 2.2 Å deep: 335.02"], "structure": {"about": "In Å, with z along the outward normal. The atoms with lines are numbered, and the rest of the species and the slab's nearest atoms follow.", "cell_ang": [[11.004, 0.0, 0.0], [-5.502, 9.529, 0.0], [0.0, 0.0, 20.0]], "atoms": ["C1 0.00 0.00 0.00", "N2 -1.03 -2.12 0.58", "C3 0.05 -1.43 0.11", "Pd4 -0.19 -0.64 -2.08", "Pd5 1.26 1.70 -2.01", "C 1.31 -2.14 -0.02", "C 2.51 -1.33 0.00", "C 2.47 0.09 0.00", "C 1.21 0.79 -0.04", "H -1.05 -3.11 0.39", "H -1.94 -1.69 0.44", "H 1.37 -3.10 0.49", "H 3.44 -1.83 0.28", "H 3.36 0.64 0.28", "H 1.17 1.78 0.42", "H -0.91 0.49 0.32", "Pd 1.27 -3.01 -2.00", "Pd 2.73 -0.66 -2.07", "Pd -1.52 -3.06 -2.17", "Pd -2.90 -0.63 -2.15", "Pd -1.52 1.77 -2.15", "Pd -1.48 0.17 -4.38", "Pd -0.10 -2.20 -4.36", "Pd -0.10 4.11 -2.13", "Pd 4.06 1.77 -2.15", "Pd 2.64 4.11 -2.13", "Pd -1.44 6.47 -2.14", "Pd 1.27 0.16 -4.36", "Pd -0.09 2.54 -4.36", "Pd 2.62 2.53 -4.36", "Pd -5.57 -0.64 -2.14", "Pd 5.40 4.13 -2.13"]}, "run_times": ["the ground state of a slab in VASP, in PBEsol and then RPBE and then r²SCAN (78 atoms): 2,081 s on 16 vCPUs (AMD EPYC).", "a core hole of a slab in VASP, in PBEsol and then RPBE and then r²SCAN, 5 runs (78 atoms): 1,689 to 2,031 s each on 16 vCPUs (AMD EPYC, Intel Xeon)."]}